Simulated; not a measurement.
{"formula": "Cs4K2BiP", "space_group": "P-6m2", "property": "spin–orbit splittings at the band edges", "method": {"name": "r²SCAN with spin–orbit coupling", "program": "dft", "known_error": "In our tests on 11 semiconductors with no atom heavier than tellurium, r²SCAN's split-off energies were typically 5% under the measured ones (in Carrier and Wei, arXiv:cond-mat/0403409), while its gaps are usually too narrow, and its spin splittings have had only one test against measurement (Sakano et al., arXiv:1205.3005)."}, "notes": ["The bands, and so the gap, were made self-consistent with spin–orbit coupling, with no atom moved.", "Coordinates of k are in the reciprocal axes of the conventional cell.", "The remaining notes are on the crystal's structure and ground state.", "The ground state's two gaps alone don't show whether spin–orbit coupling has inverted the bands.", "Without spin–orbit coupling, the gap in r²SCAN+rVV10 of a compound of Pb, Bi or Po can be far wider than the real one, as it is in PbTe and Bi₂Te₃.", "With spin–orbit coupling a gap in r²SCAN+rVV10 is usually too narrow, unless the bands are inverted, so it needn't be nearer the real one than the gap without."], "caution": "Some of these results are doubtful; see the notes after them.", "values": {"r²SCAN_gap_without_the_coupling_eV": 0.39, "r²SCAN_gap_with_the_coupling_eV": 0.2, "valence_top_at": "near k = (0.48, 0.04, 0)", "conduction_bottom_at": "Γ", "valence_spin_splitting_meV": 19, "valence_spin_splitting_coefficient_α_eV_Å": 0.22, "conduction_spin_splitting_meV": 0, "conduction_spin_splitting_coefficient_α_eV_Å": "under 0.05"}, "structure": {"cell": {"a": 6.042, "c": 11.669}, "sites": [["Cs", "2g", 0, 0, 0.3417], ["Cs", "2h", "1/3", "2/3", 0.1767], ["K", "1e", "2/3", "1/3", 0], ["K", "1f", "2/3", "1/3", 0.5], ["Bi", "1a", 0, 0, 0], ["P", "1d", "1/3", "2/3", 0.5]], "relaxed_in": "r²SCAN+rVV10", "starting_structure": "a calculated one from the Open Quantum Materials Database"}, "ground_state": {"method": "r²SCAN+rVV10", "program": "dft", "energy_above_hull_meV_per_atom": 25, "magnetic_order": "none"}, "notes_on_the_results": {"notes": ["In so narrow a gap the coupling may have inverted the bands, which this calculation doesn't check.", "Without the coupling, neither edge is a threefold level that lies clear of the other bands, so no split-off energy is given.", "Spins at the valence edge: the band's two branches lie 19 meV apart. The edge lies 0.043 Å⁻¹ from M, where time reversal makes them meet, and 3.3 meV higher than the band there. Near M they part by 2αk, with a linear coefficient α of 0.22 eV Å along [0 1 0] and next to nothing across it. The spins keep mostly to one axis, along [0 0 1]. Their component along it makes up 100% of their squared length, with each direction of k weighted by its splitting squared. Rashba's pattern makes up 47% of the spins' squared length, with the same weights.", "Spins at the conduction edge: the band's two branches lie within 1 meV of each other. Near Γ they have no splitting that is linear in k, or one with a coefficient under 0.05 eV Å."]}, "run_times": {"this_property": ["r²SCAN single point, 2 runs (8 atoms): 13 s (32 k-points) and 23 s (144 k-points) on 4 vCPUs (Intel Xeon).", "r²SCAN single point with band energies, 2 runs (8 atoms, 75 k-points): 12 s (bands at 18 k-points) and 34 s (bands at 56 k-points) on 4 vCPUs (Intel Xeon).", "r²SCAN+SOC single point with band energies (8 atoms, 75 k-points, with a search for the band edges over many further k-points): 18 s on 16 vCPUs (AMD EPYC).", "Together these used 10 vCPU-minutes."]}}